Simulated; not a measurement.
{"formula": "K3SmGa3B12S12I", "space_group": "P6_322", "property": "the gap in a hybrid whose exact exchange follows the crystal's screening at every distance", "method": {"name": "a range-separated dielectric-dependent hybrid, starting from the crystal as relaxed in r²SCAN", "program": "dft", "run_in": "DD-RSH-CAM", "in_general": "DD-RSH-CAM (Chen et al., 2018, Phys. Rev. Materials 2, 073803) has full exact exchange at short range, and at long range a share 1/ε∞, by r²SCAN. Elements beyond Ni bring spin–orbit coupling, except beside some lanthanides. Zero-point motion is omitted. On 37 semiconductors without O or Cu, at measured cells, its mean error was 0.16 eV, and plain HSE06's 0.22. Many oxides' gaps are 0.5 to 1 eV too wide. The DFT code gives the permittivity, the screening and the levels. Our own scripts fit the range, and find the band edges, taking levels between the k-mesh's points from a like hybrid of shorter range.", "caveats": ["Our PAW files hold the 4f electrons of Sm in the core, as those of a trivalent ion, so its 4f moments and levels are left out unless a method treats that shell by name."]}, "notes": ["The DFT code calculated the crystal as relaxed in r²SCAN, with no atom moved, and made its orbitals self-consistent in the dielectric-dependent hybrid DD-RSH-CAM. Here its share of exact exchange falls from 100% at short range to 24.5% at long range, and the rest is PBE's. The share is half way down when two electrons are 0.39 Å apart.", "The 4f electrons of Sm are held in the core, so this is the gap between the other bands, and any 4f level inside it is missed. The hybrid's stated error wasn't measured on such crystals.", "The DFT code can't include spin–orbit coupling with that core, and with I present the coupling may narrow the gap, by anything from next to nothing to some tenths of an eV or more."], "values": {"band_gap_by_DD-RSH-CAM_in_eV": 4.36, "excess_of_the_least_direct_gap_over_the_band_gap_by_DD-RSH-CAM_in_eV": 0, "electronic_permittivity_by_r²SCAN": 4.08, "inverse_range_of_the_screening_in_Å⁻¹": 1.21}, "structure": {"cell": {"a": 12.94, "c": 9.311}, "sites": [["K", "6g", 0.782, 0, 0], ["Sm", "2c", "1/3", "2/3", 0.25], ["Ga", "6g", 0.4601, 0, 0], ["B", "12i", 0.2047, 0.5365, 0.7842], ["B", "12i", 0.2527, 0.5889, 0.6064], ["S", "12i", 0.0671, 0.3936, 0.8212], ["S", "12i", 0.1589, 0.5072, 0.447], ["I", "2b", 0, 0, 0.25]], "relaxed_in": "r²SCAN", "starting_structure": "a measured one from the Crystallography Open Database"}, "notes_on_the_results": {"notes": ["The share at long range is the inverse of the electronic permittivity, which by perturbation theory in r²SCAN is 4.08, the mean of the principal values 3.95, 3.95 and 4.35.", "The inverse range, μ = 1.21 Å⁻¹, is fitted to the screening, as calculated at 3050 wavevectors in the random-phase approximation on r²SCAN's bands.", "Band gap in DD-RSH-CAM, without spin–orbit coupling: 4.36 eV, direct, at Γ."]}, "run_times": {"this_calculation": ["r²SCAN DFPT permittivity and Born charges with their ground state (64 atoms, 3×3×3 k-mesh, 4×4×4 k-mesh for the field's response in a reduced basis): 19 min on 32 vCPUs (AMD EPYC).", "RPA@r²SCAN dielectric matrix at one q-point with its ground state (64 atoms, 1 k-point, 5,633 empty bands, 100 eV screening cutoff): 41 min on 16 vCPUs (Intel Xeon).", "DD-RSH-CAM single point (64 atoms, 2×2×2 k-mesh): 4.2 min on 32 vCPUs (AMD EPYC).", "DD-RSH-CAM's screened stand-in single point with band energies (64 atoms, 2×2×2 k-mesh, bands at 3 k-points): 25 min on 32 vCPUs (AMD EPYC).", "Together these used 36 vCPU-hours."]}}